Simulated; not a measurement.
{"formula": "K2B2S7", "space_group": "C2/c", "property": "infrared spectrum", "method": {"name": "r²SCAN, from the harmonic vibrations at Γ and the Born charges", "program": "dft", "known_error": "In our tests of r²SCAN on 200 measured infrared and Raman lines of 41 crystals, half of the frequencies were within 1.6% and nine in ten within 7%, soft ones worst, but no intensity was compared with a measurement."}, "notes": ["By symmetry, the optical modes are 16Ag + 17Bg, seen in Raman spectra alone; and 15Au + 15Bu, seen in infrared spectra alone.", "Only a few kinds of bond are examined in naming a mode's motion, so it may also stretch others.", "The lines are at their harmonic, transverse frequencies. Stability away from Γ wasn't calculated. Intensities are areas, averaged over directions and for a mole of the formula as it's written. A relative one has the largest as 100, and is null where symmetry forbids the line. Brackets give the direction of the field that is absorbed. Only the main shares of the kinetic energy are given.", "The remaining notes are on the crystal's structure and ground state.", "The gap in r²SCAN is typically 20 to 30% too narrow, by our tests."], "values": {"infrared_active_lines": 30, "strongest_line_cm-1": 639, "its_intensity_km_per_mol": 670, "total_intensity_km_per_mol": 1528, "highest_polar_longitudinal_frequency_cm-1": 749, "lines": [{"frequency_cm-1": 47, "symmetry": "Bg", "relative_intensity": null, "raman_active": true, "kinetic_energy": "S 94%"}, {"frequency_cm-1": 58, "symmetry": "Bu (⊥ b)", "relative_intensity": 0, "raman_active": false, "kinetic_energy": "S 68%, K 28%"}, {"frequency_cm-1": 65, "symmetry": "Bg", "relative_intensity": null, "raman_active": true, "kinetic_energy": "S 63%, K 36%"}, {"frequency_cm-1": 71, "symmetry": "Au (∥ b)", "relative_intensity": 1, "raman_active": false, "kinetic_energy": "K 87%"}, {"frequency_cm-1": 80, "symmetry": "Ag", "relative_intensity": null, "raman_active": true, "kinetic_energy": "K 65%, S 33%"}, {"frequency_cm-1": 81, "symmetry": "Bu (⊥ b)", "relative_intensity": 9, "raman_active": false, "kinetic_energy": "K 69%, S 29%"}, {"frequency_cm-1": 90, "symmetry": "Bg", "relative_intensity": null, "raman_active": true, "kinetic_energy": "K 91%"}, {"frequency_cm-1": 92, "symmetry": "Ag", "relative_intensity": null, "raman_active": true, "kinetic_energy": "K 80%, S 18%"}, {"frequency_cm-1": 99, "symmetry": "Ag", "relative_intensity": null, "raman_active": true, "kinetic_energy": "K 58%, S 40%"}, {"frequency_cm-1": 100, "symmetry": "Au (∥ b)", "relative_intensity": 0, "raman_active": false, "kinetic_energy": "S 56%, K 39%"}, {"frequency_cm-1": 103, "symmetry": "Bu (⊥ b)", "relative_intensity": 8, "raman_active": false, "kinetic_energy": "S 50%, K 49%"}, {"frequency_cm-1": 105, "symmetry": "Bg", "relative_intensity": null, "raman_active": true, "kinetic_energy": "K 73%, S 26%"}, {"frequency_cm-1": 106, "symmetry": "Ag", "relative_intensity": null, "raman_active": true, "kinetic_energy": "S 55%, K 38%"}, {"frequency_cm-1": 111, "symmetry": "Bg", "relative_intensity": null, "raman_active": true, "kinetic_energy": "K 62%, S 37%"}, {"frequency_cm-1": 116, "symmetry": "Au (∥ b)", "relative_intensity": 14, "raman_active": false, "kinetic_energy": "K 75%, S 23%"}, {"frequency_cm-1": 116, "symmetry": "Bu (⊥ b)", "relative_intensity": 3, "raman_active": false, "kinetic_energy": "K 65%, S 33%"}, {"frequency_cm-1": 121, "symmetry": "Au (∥ b)", "relative_intensity": 0, "raman_active": false, "kinetic_energy": "K 69%, S 29%"}, {"frequency_cm-1": 121, "symmetry": "Bg", "relative_intensity": null, "raman_active": true, "kinetic_energy": "S 70%, K 25%"}, {"frequency_cm-1": 127, "symmetry": "Bu (⊥ b)", "relative_intensity": 6, "raman_active": false, "kinetic_energy": "S 67%, K 32%"}, {"frequency_cm-1": 130, "symmetry": "Ag", "relative_intensity": null, "raman_active": true, "kinetic_energy": "S 54%, K 44%"}, {"frequency_cm-1": 158, "symmetry": "Ag", "relative_intensity": null, "raman_active": true, "kinetic_energy": "S 83%"}, {"frequency_cm-1": 163, "symmetry": "Bg", "relative_intensity": null, "raman_active": true, "kinetic_energy": "S 93%"}, {"frequency_cm-1": 164, "symmetry": "Au (∥ b)", "relative_intensity": 0, "raman_active": false, "kinetic_energy": "S 98%"}, {"frequency_cm-1": 179, "symmetry": "Bu (⊥ b)", "relative_intensity": 1, "raman_active": false, "kinetic_energy": "S 94%"}, {"frequency_cm-1": 187, "symmetry": "Au (∥ b)", "relative_intensity": 0, "raman_active": false, "kinetic_energy": "S 94%"}, {"frequency_cm-1": 206, "symmetry": "Ag", "relative_intensity": null, "raman_active": true, "kinetic_energy": "S 97%"}, {"frequency_cm-1": 207, "symmetry": "Bg", "relative_intensity": null, "raman_active": true, "kinetic_energy": "S 90%"}, {"frequency_cm-1": 222, "symmetry": "Bu (⊥ b)", "relative_intensity": 0, "raman_active": false, "kinetic_energy": "S 98%"}, {"frequency_cm-1": 223, "symmetry": "Bg", "relative_intensity": null, "raman_active": true, "kinetic_energy": "S 97%"}, {"frequency_cm-1": 223, "symmetry": "Au (∥ b)", "relative_intensity": 0, "raman_active": false, "kinetic_energy": "S 93%"}, {"frequency_cm-1": 236, "symmetry": "Bu (⊥ b)", "relative_intensity": 7, "raman_active": false, "kinetic_energy": "S 93%"}, {"frequency_cm-1": 240, "symmetry": "Ag", "relative_intensity": null, "raman_active": true, "kinetic_energy": "S 95%"}, {"frequency_cm-1": 247, "symmetry": "Bg", "relative_intensity": null, "raman_active": true, "kinetic_energy": "S 93%"}, {"frequency_cm-1": 270, "symmetry": "Ag", "relative_intensity": null, "raman_active": true, "kinetic_energy": "S 94%"}, {"frequency_cm-1": 276, "symmetry": "Au (∥ b)", "relative_intensity": 0, "raman_active": false, "kinetic_energy": "S 95%"}, {"frequency_cm-1": 281, "symmetry": "Bg", "relative_intensity": null, "raman_active": true, "kinetic_energy": "S 89%"}, {"frequency_cm-1": 295, "symmetry": "Bu (⊥ b)", "relative_intensity": 0, "raman_active": false, "kinetic_energy": "S 91%"}, {"frequency_cm-1": 309, "symmetry": "Bg", "relative_intensity": null, "raman_active": true, "kinetic_energy": "S 93%"}, {"frequency_cm-1": 325, "symmetry": "Ag", "relative_intensity": null, "raman_active": true, "kinetic_energy": "S 94%"}, {"frequency_cm-1": 349, "symmetry": "Au (∥ b)", "relative_intensity": 0, "raman_active": false, "kinetic_energy": "S 97%"}, {"frequency_cm-1": 366, "symmetry": "Bu (⊥ b)", "relative_intensity": 1, "raman_active": false, "kinetic_energy": "S 96%"}, {"frequency_cm-1": 380, "symmetry": "Bg", "relative_intensity": null, "raman_active": true, "kinetic_energy": "S 100%"}, {"frequency_cm-1": 381, "symmetry": "Ag", "relative_intensity": null, "raman_active": true, "kinetic_energy": "S 100%"}, {"frequency_cm-1": 398, "symmetry": "Bu (⊥ b)", "relative_intensity": 4, "raman_active": false, "kinetic_energy": "S 99%"}, {"frequency_cm-1": 403, "symmetry": "Au (∥ b)", "relative_intensity": 0, "raman_active": false, "kinetic_energy": "S 99%"}, {"frequency_cm-1": 467, "symmetry": "Au (∥ b)", "relative_intensity": 0, "raman_active": false, "kinetic_energy": "S 100%"}, {"frequency_cm-1": 470, "symmetry": "Bu (⊥ b)", "relative_intensity": 3, "raman_active": false, "kinetic_energy": "S 100%"}, {"frequency_cm-1": 481, "symmetry": "Ag", "relative_intensity": null, "raman_active": true, "kinetic_energy": "S 100%"}, {"frequency_cm-1": 485, "symmetry": "Bg", "relative_intensity": null, "raman_active": true, "kinetic_energy": "S 100%"}, {"frequency_cm-1": 490, "symmetry": "Au (∥ b)", "relative_intensity": 0, "raman_active": false, "kinetic_energy": "S 100%"}, {"frequency_cm-1": 490, "symmetry": "Ag", "relative_intensity": null, "raman_active": true, "kinetic_energy": "S 100%"}, {"frequency_cm-1": 639, "symmetry": "Bu (⊥ b)", "relative_intensity": 100, "raman_active": false, "kinetic_energy": "B 86%", "motion": "stretches B–S"}, {"frequency_cm-1": 649, "symmetry": "Bg", "relative_intensity": null, "raman_active": true, "kinetic_energy": "B 83%, S 17%", "motion": "stretches B–S"}, {"frequency_cm-1": 653, "symmetry": "Bg", "relative_intensity": null, "raman_active": true, "kinetic_energy": "B 87%", "motion": "stretches B–S"}, {"frequency_cm-1": 657, "symmetry": "Bu (⊥ b)", "relative_intensity": 2, "raman_active": false, "kinetic_energy": "B 84%, S 16%", "motion": "stretches B–S"}, {"frequency_cm-1": 664, "symmetry": "Ag", "relative_intensity": null, "raman_active": true, "kinetic_energy": "B 90%", "motion": "stretches B–S"}, {"frequency_cm-1": 674, "symmetry": "Au (∥ b)", "relative_intensity": 0, "raman_active": false, "kinetic_energy": "B 91%", "motion": "stretches B–S"}, {"frequency_cm-1": 706, "symmetry": "Bg", "relative_intensity": null, "raman_active": true, "kinetic_energy": "B 84%, S 16%", "motion": "stretches B–S"}, {"frequency_cm-1": 716, "symmetry": "Bu (⊥ b)", "relative_intensity": 41, "raman_active": false, "kinetic_energy": "B 87%", "motion": "stretches B–S"}, {"frequency_cm-1": 717, "symmetry": "Ag", "relative_intensity": null, "raman_active": true, "kinetic_energy": "B 86%", "motion": "stretches B–S"}, {"frequency_cm-1": 727, "symmetry": "Ag", "relative_intensity": null, "raman_active": true, "kinetic_energy": "B 87%", "motion": "stretches B–S"}, {"frequency_cm-1": 727, "symmetry": "Au (∥ b)", "relative_intensity": 21, "raman_active": false, "kinetic_energy": "B 85%, S 15%", "motion": "stretches B–S"}, {"frequency_cm-1": 749, "symmetry": "Au (∥ b)", "relative_intensity": 2, "raman_active": false, "kinetic_energy": "B 89%", "motion": "stretches B–S"}]}, "structure": {"cell": {"a": 14.943, "b": 6.846, "c": 11.811, "beta": 123.06}, "sites": [["K", "8f", 0.1012, 0.2307, 0.0228], ["B", "8f", 0.1164, 0.2756, 0.3512], ["S", "4e", 0, 0.4552, 0.25], ["S", "8f", 0.0773, 0.02, 0.2704], ["S", "8f", 0.1368, 0.2943, 0.5253], ["S", "8f", 0.2305, 0.3769, 0.3408]], "relaxed_in": "r²SCAN", "starting_structure": "a measured one from the Crystallography Open Database"}, "ground_state": {"method": "r²SCAN", "program": "dft", "energy_above_hull_meV_per_atom": 0, "magnetic_order": "none"}, "notes_on_the_results": {"notes": ["The Born charges, as means over directions and each element's atoms, are 1.26 for K, 1.15 for B and −0.69 for S. A line's dipole needn't follow from the mean Born charges, since their principal values run from 0.65 to 1.76 for B and from −2.39 to 0.05 for S."]}, "run_times": {"this_property": ["r²SCAN DFPT Γ-point phonons, permittivity and Born charges with their ground state (22 atoms, 24 k-points, further k-points of its own for the field's response): 52 s on 16 vCPUs (AMD EPYC)."]}}